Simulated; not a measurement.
{"formula": "LiCaMoF6", "space_group": "P4_2nm", "property": "effective masses", "method": {"name": "r²SCAN+U without spin–orbit coupling or phonons, as the bare bands' conductivity masses, averaged over each edge's carriers at 300 K", "program": "The DFT code and BoltzTraP2 26.3.1"}, "notes": ["A carrier's mass is the harmonic mean over directions.", "The distance to the next band is the least at one k-point, among the states within 0.1 eV of the edge.", "A density-of-states mass is that of one band with both spins which would hold as many carriers.", "The moments are held in their order, which a real crystal may have lost at 300 K. Another order, even of nearly the same energy, can halve or double a heavy mass.", "Values are capped at 50 mₑ. A heavier mass is only rough, and the interpolation's noise can make it far too light.", "These masses can depend strongly on the U, and with the same U two codes differed by a quarter in one of our tests. Real carriers in such a crystal may hop as small polarons, which are left out.", "The remaining notes are on the crystal's structure and ground state.", "The gap in r²SCAN+U may be too narrow, but a U on Mo or W can also open a gap in a crystal that is really a metal.", "r²SCAN+U can choose the wrong magnetic order, or give one to a crystal that really has none."], "caution": "Some of these results are doubtful; see the notes after them.", "values": {"electron_mass_mₑ": 3.3, "electron_masses_by_direction_mₑ": {"in the ab plane": 3.1, "along c": 4.0}, "electron_density_of_states_mass_mₑ": 1.5, "effective_density_of_conduction_states_at_300_K_per_cm3": 4.7e+19, "conduction_bottom_at": "Γ", "distance_to_the_next_conduction_band_of_its_spin_eV": 0.01, "distance_to_the_conduction_bottom_of_the_other_spin_eV": 0.14, "hole_mass_mₑ": 34, "hole_masses_by_direction_mₑ": {"in the ab plane": 27, "along c": "over 50"}, "hole_density_of_states_mass_mₑ": 19, "effective_density_of_valence_states_at_300_K_per_cm3": 2.1e+21, "valence_top_at": "Γ", "distance_to_the_next_valence_band_of_its_spin_eV": 0.0, "distance_to_the_valence_top_of_the_other_spin_eV": 2.88}, "structure": {"cell": {"a": 4.926, "c": 9.927}, "sites": [["Li", "2a", 0, 0, 0], ["Ca", "2a", 0, 0, 0.3305], ["Mo", "2a", 0, 0, 0.6645], ["F", "4c", 0.1822, 0.1822, 0.8294], ["F", "4c", 0.2001, 0.2001, 0.5098], ["F", "4c", 0.2032, 0.2032, 0.1563]], "relaxed_in": "r²SCAN+U (U = 2.7 eV on Mo)", "starting_structure": "a calculated one from the Alexandria database"}, "ground_state": {"method": "r²SCAN+U", "program": "dft", "energy_above_hull_meV_per_atom": 24, "magnetic_order": "ferromagnetic", "kind_of_order_is_decided_in_this_method": false}, "notes_on_the_results": {"notes": ["Holes, whose edge lies at Γ: 26.6 mₑ in the ab plane and 80 along c, with a harmonic mean of 34.2. Their density-of-states mass, that of one band with both spins which would hold as many carriers as all their valleys do, is 19.1 mₑ. Three bands of one spin meet at the edge, to within 5 meV. The other spin's edge lies about 2.88 eV lower.", "The remaining notes are on the crystal's structure and ground state.", "The magnetic order is undecided, since the lowest states are too close to rank with confidence."], "on_the_method": {"known_error": "We have no test on magnets or on bands as narrow as its electrons' and holes', whose masses depend strongly on the functional and the U, and whose real carriers often hop as small polarons."}}, "run_times": {"this_property": ["r²SCAN+U single point with band energies, 5 runs (18 atoms, 192 k-points, spin-polarised): from 20 s (bands at 19 k-points) to 2.1 min (bands at 320 k-points) on 16 vCPUs (Intel Xeon), summing to 5.1 min.", "BoltzTraP2, band interpolation and Boltzmann transport (18 atoms, 17 bands, 83 irreducible k-points): 9 s on 4 vCPUs (AMD EPYC).", "Together these used 82 vCPU-minutes."]}}